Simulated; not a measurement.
{"material": "amorphous Si₀.₈Hf₀.₂O₁.₂₂N₀.₅₂ on GaN", "family": "amorphous insulators on GaN and silicon carbide", "design": {"channel": "GaN", "host": "Si", "guest": "Hf", "share": 0.2, "nitrogen": 0.3}, "what": "one cell of amorphous Si₀.₈Hf₀.₂O₁.₂₂N₀.₅₂", "formula": "Hf8N22O51Si34", "method": "Quenched from the melt with the learned potential PET-MAD, which also gave the vibrations, and relaxed with its cell in r²SCAN (our DFT code). The gap with vibrations is from one snapshot, so its difference from the gap at rest is noisy. A gap is at Γ. It passes over one filled level for every 20 anions, and up to as many empty ones that are spread over fewer than ten atoms. The optical permittivity is from r²SCAN in VASP.", "check_against_measurements": {"summary": "Barriers for holes were compared with 18 photoemission values from three groups, mostly of simple oxides on GaN. A change of insulator within one group's values was 0.63 eV off, against 1.03 eV for predicting no change, but among the metal oxides alone it was hardly better than predicting no change. Barriers for electrons failed the same check (1.6 eV off, no better than no change), and oxynitrides, the interface's own dipole and the other properties are unchecked.", "properties": {"barrier for holes": {"bar": "missed, with an error in a change of 0.63 eV, where 0.5 was allowed and predicting no change gives 1.03", "least_change_taken_as_resolved": "0.65 eV"}}, "failed": {"barrier for electrons": "an error in a change of 1.63 eV, against a bar of 0.50 and 1.60 for predicting no change"}}, "known_limit": "Against 12 measured cases on GaN and SiC, ten of this method's conduction edges were within about 0.8 eV, as often high as low. MgO's was about 3 eV too low, and that of an oxide of Al and Ti 1.5 eV too high. So a change in the barrier for electrons between insulators was no better than predicting none.", "caveats": ["By our own rule, a cell is partly crystallised if its cations' strongest Bragg peak is over half a perfect crystal's. Glassy ones have 0.15 to 0.4 of it, and some lie between.", "The hybrid's gaps of these glasses can miss those of real films by about 2 eV either way. Silica's is 9.9 eV against a measured 8.9 (Afanas'ev and Stesmans, 2000), and MgO's barriers on GaN are 2.3 eV for holes and 0.1 for electrons, against a measured 1.2 and 2.8 (Supardan and colleagues, 2019)."], "quench_ps": 13.8, "partly_crystallised": false, "density_g_cm3": 3.933, "optical_permittivity_zz": 3.096, "gap_ev": {"r2scan": 3.783, "hse06": 4.718, "dielectric_dependent_pbe0": 6.111, "dielectric_dependent_pbe0_with_vibrations": 5.936}, "cations": {"Hf": {"anions_around": 6.0, "median_bond_angstrom": 2.139}, "Si": {"anions_around": 4.0, "median_bond_angstrom": 1.65}}, "largest_force_left_ev_angstrom": 0.041, "structure_from_learned_potential": {"lattice_angstrom": [[11.328, 0.0, 0.0], [0.0, 11.328, 0.0], [0.0, 0.0, 11.328]], "sites_fractional": [["N", 0.0003, 0.0611, 0.8893], ["Si", 0.9536, 0.2951, 0.0548], ["Si", 0.0824, 0.8131, 0.7601], ["O", 0.3018, 0.0469, 0.3041], ["O", 0.0028, 0.3985, 0.5294], ["N", 0.8326, 0.1932, 0.837], ["O", 0.4702, 0.1739, 0.3274], ["Si", 0.984, 0.2003, 0.8299], ["O", 0.2612, 0.8492, 0.1813], ["N", 0.6345, 0.1096, 0.7102], ["N", 0.5427, 0.9341, 0.5314], ["O", 0.9435, 0.073, 0.564], ["O", 0.305, 0.4772, 0.1613], ["O", 0.8957, 0.4705, 0.2824], ["N", 0.4826, 0.672, 0.7526], ["Si", 0.593, 0.4104, 0.6406], ["O", 0.0284, 0.6416, 0.416], ["O", 0.1693, 0.892, 0.8454], ["O", 0.2954, 0.4817, 0.8136], ["Si", 0.3058, 0.0887, 0.7083], ["Si", 0.6849, 0.6015, 0.4863], ["Si", 0.9212, 0.736, 0.4068], ["Si", 0.2856, 0.3959, 0.2789], ["O", 0.4251, 0.0371, 0.7682], ["Si", 0.9359, 0.3642, 0.6499], ["O", 0.7134, 0.3254, 0.2476], ["Hf", 0.3874, 0.5415, 0.5098], ["Si", 0.604, 0.7416, 0.7975], ["Si", 0.08, 0.7257, 0.9962], ["O", 0.0406, 0.2812, 0.9429], ["N", 0.9531, 0.8695, 0.7118], ["O", 0.6086, 0.7307, 0.9418], ["O", 0.0309, 0.3136, 0.1716], ["O", 0.6209, 0.0658, 0.1867], ["N", 0.6445, 0.3411, 0.762], ["Hf", 0.7892, 0.1309, 0.2485], ["O", 0.6899, 0.7808, 0.1743], ["O", 0.8252, 0.9736, 0.137], ["O", 0.9111, 0.0541, 0.3423], ["Si", 0.632, 0.9677, 0.65], ["N", 0.2185, 0.5154, 0.5317], ["Hf", 0.1615, 0.3146, 0.5471], ["N", 0.0086, 0.7226, 0.8645], ["O", 0.2648, 0.9797, 0.6285], ["Hf", 0.8165, 0.0467, 0.9582], ["N", 0.2934, 0.2294, 0.6535], ["N", 0.7007, 0.5314, 0.1279], ["O", 0.4068, 0.6881, 0.1578], ["Si", 0.5317, 0.1128, 0.8293], ["Si", 0.4852, 0.8105, 0.4688], ["Si", 0.7547, 0.4647, 0.2522], ["Hf", 0.2878, 0.3072, 0.8149], ["N", 0.4525, 0.4587, 0.6535], ["O", 0.6805, 0.1582, 0.3925], ["O", 0.5562, 0.6774, 0.4761], ["Si", 0.2436, 0.8555, 0.5621], ["O", 0.0955, 0.9902, 0.2526], ["Si", 0.1459, 0.5599, 0.4076], ["Si", 0.8705, 0.7919, 0.8153], ["O", 0.7618, 0.9402, 0.5981], ["O", 0.8984, 0.4849, 0.721], ["O", 0.3566, 0.7689, 0.5272], ["O", 0.1861, 0.903, 0.4408], ["N", 0.4686, 0.8563, 0.3275], ["O", 0.19, 0.0193, 0.0401], ["Si", 0.5341, 0.0364, 0.0758], ["Hf", 0.5909, 0.6737, 0.0949], ["O", 0.8748, 0.4107, 0.0341], ["O", 0.7267, 0.9319, 0.3372], ["O", 0.9484, 0.8522, 0.4822], ["O", 0.6038, 0.8785, 0.7574], ["O", 0.6743, 0.5064, 0.3713], ["Si", 0.7902, 0.866, 0.227], ["O", 0.9255, 0.2622, 0.3704], ["Hf", 0.5763, 0.0149, 0.369], ["O", 0.8164, 0.88, 0.9112], ["Si", 0.1751, 0.0273, 0.3677], ["N", 0.7604, 0.7047, 0.7586], ["O", 0.6489, 0.3394, 0.9979], ["Si", 0.902, 0.9365, 0.5878], ["O", 0.2322, 0.6319, 0.3089], ["O", 0.2787, 0.264, 0.2238], ["O", 0.741, 0.5194, 0.8821], ["Si", 0.4278, 0.5408, 0.7831], ["N", 0.608, 0.0625, 0.9501], ["Si", 0.7755, 0.5552, 0.745], ["O", 0.7998, 0.6782, 0.4595], ["N", 0.4533, 0.2448, 0.8676], ["Si", 0.4016, 0.8346, 0.1991], ["N", 0.1764, 0.6416, 0.0549], ["Si", 0.1478, 0.9256, 0.1393], ["O", 0.4782, 0.9002, 0.0956], ["O", 0.4163, 0.1175, 0.1062], ["O", 0.1632, 0.7737, 0.6477], ["O", 0.5954, 0.3216, 0.5311], ["O", 0.8641, 0.185, 0.0857], ["Si", 0.7418, 0.4499, 0.0058], ["Si", 0.5588, 0.35, 0.8864], ["Si", 0.1396, 0.0207, 0.906], ["Si", 0.3635, 0.1529, 0.2329], ["O", 0.2241, 0.1153, 0.8319], ["Hf", 0.5722, 0.3142, 0.3673], ["N", 0.138, 0.4181, 0.3427], ["N", 0.0475, 0.2783, 0.7114], ["Si", 0.2678, 0.6155, 0.1651], ["O", 0.8962, 0.779, 0.272], ["O", 0.4999, 0.481, 0.8988], ["O", 0.8187, 0.2821, 0.6218], ["Si", 0.7366, 0.224, 0.7279], ["Si", 0.9747, 0.1371, 0.4369], ["O", 0.0501, 0.8432, 0.0726], ["N", 0.4037, 0.4165, 0.3735], ["Si", 0.9989, 0.3684, 0.2995], ["N", 0.1255, 0.1517, 0.4389], ["N", 0.6899, 0.526, 0.6167]]}, "structure_after_r2scan": {"lattice_angstrom": [[11.475, 0.178, 0.072], [0.178, 11.366, 0.365], [0.072, 0.365, 11.368]], "sites_fractional": [["N", 0.9976, 0.0537, 0.8982], ["Si", 0.9399, 0.295, 0.0496], ["Si", 0.0805, 0.8073, 0.7714], ["O", 0.3004, 0.0497, 0.3137], ["O", 0.9999, 0.4112, 0.5299], ["N", 0.828, 0.1785, 0.8273], ["O", 0.4698, 0.1704, 0.3232], ["Si", 0.977, 0.1924, 0.8286], ["O", 0.2666, 0.8545, 0.1977], ["N", 0.6332, 0.1101, 0.7015], ["N", 0.5468, 0.9278, 0.5374], ["O", 0.9357, 0.0678, 0.5552], ["O", 0.3108, 0.4835, 0.1604], ["O", 0.8917, 0.4746, 0.2699], ["N", 0.5071, 0.6811, 0.7446], ["Si", 0.5989, 0.4156, 0.6367], ["O", 0.0317, 0.6379, 0.4181], ["O", 0.1585, 0.8675, 0.88], ["O", 0.2963, 0.5281, 0.787], ["Si", 0.3048, 0.0889, 0.7129], ["Si", 0.6873, 0.6054, 0.4808], ["Si", 0.9251, 0.7348, 0.4128], ["Si", 0.2815, 0.3922, 0.2716], ["O", 0.4261, 0.0393, 0.7718], ["Si", 0.927, 0.3636, 0.6437], ["O", 0.7099, 0.3322, 0.2516], ["Hf", 0.3775, 0.5276, 0.4876], ["Si", 0.6183, 0.7451, 0.8011], ["Si", 0.099, 0.7502, 0.9954], ["O", 0.0178, 0.2785, 0.9339], ["N", 0.9554, 0.8687, 0.7171], ["O", 0.6099, 0.7292, 0.9455], ["O", 0.0179, 0.3098, 0.1649], ["O", 0.6178, 0.0601, 0.1853], ["N", 0.6489, 0.3388, 0.758], ["Hf", 0.7796, 0.126, 0.2398], ["O", 0.7027, 0.7779, 0.1827], ["O", 0.8261, 0.9731, 0.1363], ["O", 0.9104, 0.0679, 0.3321], ["Si", 0.6357, 0.968, 0.6498], ["N", 0.2182, 0.4898, 0.527], ["Hf", 0.1448, 0.2973, 0.5511], ["N", 0.0089, 0.7193, 0.8799], ["O", 0.2796, 0.983, 0.6279], ["Hf", 0.8165, 0.0369, 0.9569], ["N", 0.2889, 0.2317, 0.6522], ["N", 0.6893, 0.5354, 0.1235], ["O", 0.4141, 0.6903, 0.1782], ["Si", 0.5331, 0.11, 0.8238], ["Si", 0.4869, 0.8086, 0.4807], ["Si", 0.7513, 0.4704, 0.2496], ["Hf", 0.3387, 0.3534, 0.7655], ["N", 0.4541, 0.4627, 0.6506], ["O", 0.6747, 0.1536, 0.39], ["O", 0.5568, 0.6764, 0.4727], ["Si", 0.2508, 0.8599, 0.5744], ["O", 0.0983, 0.9912, 0.261], ["Si", 0.1412, 0.5463, 0.4072], ["Si", 0.8745, 0.7853, 0.8237], ["O", 0.7633, 0.9358, 0.5975], ["O", 0.8905, 0.4747, 0.7246], ["O", 0.3592, 0.7694, 0.5376], ["O", 0.1844, 0.9026, 0.4546], ["N", 0.471, 0.8611, 0.3369], ["O", 0.1914, 0.0173, 0.0443], ["Si", 0.5336, 0.0326, 0.0764], ["Hf", 0.5924, 0.6908, 0.105], ["O", 0.8594, 0.4127, 0.0307], ["O", 0.7322, 0.9339, 0.3369], ["O", 0.9497, 0.8446, 0.4891], ["O", 0.6143, 0.8851, 0.7673], ["O", 0.6793, 0.5198, 0.3666], ["Si", 0.7954, 0.8648, 0.2312], ["O", 0.9301, 0.2738, 0.3791], ["Hf", 0.5771, 0.0102, 0.3714], ["O", 0.8157, 0.8723, 0.9149], ["Si", 0.1741, 0.0267, 0.374], ["N", 0.7691, 0.7035, 0.7629], ["O", 0.6388, 0.3414, 0.0011], ["Si", 0.902, 0.9315, 0.5878], ["O", 0.2431, 0.6211, 0.3207], ["O", 0.2798, 0.2651, 0.2155], ["O", 0.7205, 0.5162, 0.8755], ["Si", 0.4332, 0.5637, 0.771], ["N", 0.6058, 0.0591, 0.9491], ["Si", 0.7723, 0.5543, 0.7431], ["O", 0.8016, 0.681, 0.4603], ["N", 0.4618, 0.2447, 0.8533], ["Si", 0.4045, 0.8358, 0.2126], ["N", 0.1977, 0.6659, 0.059], ["Si", 0.1494, 0.9263, 0.1509], ["O", 0.4857, 0.8929, 0.1031], ["O", 0.4138, 0.109, 0.1098], ["O", 0.1742, 0.7807, 0.6689], ["O", 0.5941, 0.3381, 0.5235], ["O", 0.8514, 0.1862, 0.0809], ["Si", 0.7266, 0.453, 0.0057], ["Si", 0.5626, 0.3454, 0.8814], ["Si", 0.1357, 0.0115, 0.9147], ["Si", 0.3628, 0.1507, 0.2337], ["O", 0.2123, 0.0883, 0.8219], ["Hf", 0.5698, 0.3066, 0.3651], ["N", 0.1325, 0.4191, 0.3276], ["N", 0.0321, 0.2638, 0.7012], ["Si", 0.2779, 0.6222, 0.1709], ["O", 0.9058, 0.7839, 0.2777], ["O", 0.4831, 0.4675, 0.8794], ["O", 0.8128, 0.2863, 0.6123], ["Si", 0.7352, 0.2195, 0.7194], ["Si", 0.9708, 0.1392, 0.4305], ["O", 0.0537, 0.8477, 0.0885], ["N", 0.3983, 0.4045, 0.3668], ["Si", 0.9956, 0.3706, 0.2888], ["N", 0.1194, 0.1474, 0.4396], ["N", 0.691, 0.5311, 0.6152]]}, "run_times": ["r²SCAN and HSE06 on the channel's crystal in our DFT code (4 atoms): 11 s on 16 vCPUs (Intel Xeon).", "melt, quench and vibrations of the glass with PET-MAD, 6 runs (115 atoms): 1,674 to 1,772 s each on 4 vCPUs (AMD EPYC).", "r²SCAN relaxation of the glass in our DFT code, 6 runs (115 atoms): 163 to 928 s each on 16 vCPUs (AMD EPYC, Intel Xeon).", "levels of the glass in our DFT code, once with HSE06 and twice with dielectric-dependent PBE0, 6 runs (115 atoms): 235 to 730 s each on 16 vCPUs (AMD EPYC, Intel Xeon).", "melt and quench of the insulator on the channel with PET-MAD, 10 runs (299 atoms): 1,340 to 2,861 s each on 16 vCPUs (AMD EPYC).", "r²SCAN relaxation of the stack in our DFT code, 10 runs (389 atoms): 364 to 1,131 s each on 16 vCPUs (AMD EPYC, Intel Xeon)."]}